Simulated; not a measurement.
{"formula": "In", "space_group": "Cmce", "property": "optical response and colour of a metal", "method": {"name": "r²SCAN", "program": "dft", "known_error": "In our tests on 21 metals, its reflectance near 633 nm missed the measured one by 4 percentage points in the median, but by 19 to 28 in copper, TiN and AuAl₂, and in an earlier test by 38 in VN."}, "notes": ["The spectrum is that of independent particles, without local fields or spin–orbit coupling. The free electrons' damping isn't calculated, but taken as 0.1 eV. The transitions between bands are smeared by 0.1 eV, and their lifetimes, which would smooth peaks and dips, are left out.", "A reflectance is a flat surface's at normal incidence, and the colour is that of its mirror reflection in daylight. They and ε are means over polarisations. The film is free-standing and has that mean ε, and the sunlight is AM1.5G. The sphere is far smaller than the wavelength, and a value for a range is a mean over photon energy. The dip is the lowest clear local minimum from 390 to 750 nm, and its place is only rough.", "The lowest plasmon is taken as the first energy at which ε₁ rises through zero with an ε₂ under 2, or under 5 if that zero is sharp. The strongest peak of energy loss can lie far higher. Over 8 eV ε₁ often grazes zero, so the plasmon can be many eV wide, and another zero could have counted. Its energy hasn't been tested against measurement."], "structure": {"cell": {"a": 5.137, "b": 8.716, "c": 5.159}, "sites": [["In", "8f", 0, 0.1563, 0.0846]], "relaxed_in": "r²SCAN", "starting_structure": "a calculated one from the Open Quantum Materials Database"}, "values": {"unscreened_plasma_energy_of_free_electrons_eV": 5.06, "least_unscreened_plasma_energy_over_polarisations_eV": 2.67, "polarisation_of_plasmon_and_onset": "along a", "lowest_plasmon_eV": 10.98, "interband_onset_eV": null, "reflectance_percent": {"450 nm": 74, "550 nm": 77, "633 nm": 72, "650 nm": 69}, "permittivity_at_633_nm": {"ε1": -10, "ε2": 55}, "dip_in_reflectance": {"wavelength_nm": 720, "reflectance_percent": 64}, "interband_ε2": {"0.5 eV": 63, "0.75 eV": 46, "1 eV": 40, "1.25 eV": 34, "1.5 eV": 33, "2 eV": 52, "3 eV": 13, "5 eV": 2.5}, "plasmonic_quality_−ε1/ε2_at_633_nm": 0.19, "colour_CIELAB": {"L*": 90, "a*": -3, "b*": 1, "C*": 3}, "sunlight_absorbed_by_an_opaque_piece_percent": 29, "daylight_through_a_10_nm_film_percent": 10, "width_of_hyperbolic_range_eV": 0.0, "absorption_of_a_small_sphere_in_water_um2_per_um3": {"400 to 700 nm": 8.1, "700 to 1350 nm": 3.1}, "mean_interband_ε2_from_800_to_2500_nm": 41}, "measured": ["Measured on In (I4/mmm): plasma energy 10.9 eV (unrestricted Drude plus two-Lorentz fit)."], "ground_state": {"method": "r²SCAN", "program": "dft", "energy_above_hull_meV_per_atom": 0, "magnetic_order": "none"}, "notes_on_the_results": {"notes": ["The free electrons' plasma energy is 5.06 eV (7.1 along a, 2.7 along b and 4.4 along c). The plasmon is given for light polarised along a, where the crystal conducts best. With the transitions between bands, the lowest plasmon lies at 10.98 eV, where that polarisation's ε₁ rises through zero and ε₂, with the free electrons' part, is 0.14.", "Up to 8 eV, the mean ε₂ of the transitions between bands has a local peak of 54 at 1.9 eV. For light polarised along a, the ε₂ of the transitions between bands is already over 1 at 0.3 eV, the lowest energy that is looked at, so no onset is given. A clear window, in which it stays under 1 just above the plasmon, is looked for only where the plasmon lies under 5 eV.", "The absorption of a small sphere of it in water has no strong, clear peak between 0.5 and 5 eV, but rises to 120 μm² per μm³ by 5 eV. The sphere's plasmon needs ε₁ near −3.5 and a small ε₂.", "From 0.36 eV to 1.92 eV, ε₁ is negative for one polarisation and positive for another. But to count as hyperbolic it has to be larger in size than ε₂ in both, and no such range is 0.05 eV wide. Within that stretch it comes nearest at 0.80 eV, where ε is −95 + 58i along a, 22 + 42i along b and 11 + 52i along c."]}, "run_times": {"this_property": ["r²SCAN single point with independent-particle optics (4 atoms, 576 k-points, 288-point k-mesh for the optics, 60 bands, k·p interpolation between the k-points): 48 s on 4 vCPUs (Intel Xeon)."]}}